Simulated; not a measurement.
{"title": "N (adatom) + Si (top layer) → N (top layer) + Si (adatom), on Si(001)-2×1, strained by +1.5% in its plane, with its path", "sort": "an adatom's exchange into the top layer", "process": "epitaxy on Si from the vapour, or its doping, pretreatment or contamination", "equation": "N (adatom) + Si (top layer) → N (top layer) + Si (adatom)", "surface": "Si(001)-2×1, strained by +1.5% in its plane: rows of dimers, eight to a cell. It is clean. Before the step it holds one adatom, in the lowest place that was found outside the top layer. The displaced atom ends wherever the lowest path that was found leaves it, which needn't be its own lowest place.", "series": [{"series": "an adatom's exchange into the top layer, as the dopant changes (crystal: Si; face: (001)-2×1; cover: none; strain: strained by +1.5% in its plane)", "what_changes": "the dopant", "here": "N"}, {"series": "an adatom's exchange into the top layer, as the strain changes (dopant: N; crystal: Si; face: (001)-2×1; cover: none)", "what_changes": "the strain", "here": "strained by +1.5% in its plane"}], "method": {"slab": "The slab has 7 atomic layers, and was built, before its strain, at the bulk's r²SCAN+rVV10 lattice constants. Its lowest two layers are held, as is the underside's ending of H. The top's reconstruction and cover were chosen, and weren't tested against others. For this record DFT relaxed all but the 64 held atoms of the slab's 145 (Si₁₁₂NH₃₂), in a periodic cell of 15.61 by 15.61 Å at 90° (2.44 nm²) that is 22.5 Å high.", "dft": "Plane-wave PAW DFT in our DFT code, with a cutoff of 510 eV (around which the plane waves fade out), the single k-point (0.25, 0.25), Gaussian smearing of 0.02 eV and a dipole correction. Structures were converged on r²SCAN+rVV10's own forces, to 0.03 eV/Å unless a doubt says otherwise, by our optimiser, in which a learned potential only chooses the next point. Each energy is then a single point with a search for lower electronic states, magnetic ones included. The values in HSE06-D3(BJ), rev-vdW-DF2 and RPBE are such single points on r²SCAN+rVV10's structures, and not those methods' own minima or saddles. RPBE has no dispersion term, so can put a state that dispersion binds, as it does a large adsorbed molecule, far too high.", "search": "Paths were searched with the potential PET-MAD (PET-MAD-S 1.6, learned from r²SCAN without spin), with D3(BJ) added. It relaxed 28 chains of images to 7 given ends, and found 28 paths, repeats included. 5 of the lowest paths were then tried in DFT. The record gives one that runs downhill from the gas if there is one, and otherwise the lowest, preferring those without side reactions. Each saddle has a negative curvature in DFT, and was followed down on both sides. A lower path, or another reaction altogether, may exist.", "zero_point_terms": "They are harmonic, from the vibrations of 5 atoms at and around the reacting bonds, with all the others held. Each is for r²SCAN+rVV10's own states, and needn't suit a method whose value is between others. ", "warnings": "The optimiser's points go through the program's interface for dynamics, which can warn of a trajectory's energy whenever the search jumps to an unrelated structure. A real change of electronic state at a given structure shows against its single point, and is then listed as a doubt."}, "known_errors": ["This sort of step hasn't been checked against measurements. Where 17 of our saddles' energies from the gas were set against experiments, mostly for small molecules on silicon and metals, r²SCAN+rVV10 was off by 0.38 eV on average (70% of their mean size), and too low in 16. On the same structures the error was 0.30 eV (55%) in rev-vdW-DF2, 0.28 eV (51%) in RPBE.", "In 94 random steps of this kind, a second search with two to four times the tries found a path more than 0.1 eV lower, or one with no barrier, in 6, where barriers averaged 1.0 eV. Six slower ones hadn't ended, and neither search can find a mechanism that wasn't among its routes.", "On our structures, mostly of non-metals, VASP's single points repeated 133 of r²SCAN+rVV10's barriers to 0.008 eV on average (1% of their mean size), and 159 reaction energies to 0.012 eV (1%). A finer k-mesh moved such values by under 0.01 eV on average (under 1%), and by 0.17 eV at most.", "Energies are electronic ones, extrapolated to no smearing, with no zero-point, thermal or entropy terms and no spin–orbit coupling. They hold for this slab and coverage, and the slab's size wasn't varied for this case."], "doubts": ["Some of these results are doubtful; see the notes after them."], "reacting_bonds": {"site_and_mechanism": "the N adatom takes a top Si atom's place, and pushes it out onto the surface"}, "outcome": "5 saddles were found on the path.", "values": [{"quantity": "barrier", "definition": "The energy of saddle 3 less that of the surface before the step. It's the path's largest rise from a minimum to a later saddle.", "eV": {"r²SCAN+rVV10": 1.24, "HSE06-D3(BJ)": 1.21, "rev-vdW-DF2": 1.09, "RPBE": 1.09}, "agreement": "The slab's 3 methods with dispersion span 0.15 eV, or 12% of r²SCAN+rVV10's value.", "zero_point_term_to_add_eV": {"r²SCAN+rVV10": -0.04}}, {"quantity": "reverse barrier", "definition": "The energy of saddle 3 less that of intermediate 3. It's the largest such rise on the way back from the path's end.", "eV": {"r²SCAN+rVV10": 0.85, "HSE06-D3(BJ)": 0.9, "rev-vdW-DF2": 0.67, "RPBE": 0.73}, "agreement": "The slab's 3 methods with dispersion span 0.23 eV, or 27% of r²SCAN+rVV10's value.", "zero_point_term_to_add_eV": {"r²SCAN+rVV10": -0.03}}, {"quantity": "reaction energy", "definition": "The energy of the path's end less that of the surface before the step. It's negative where the step releases energy. The product is the minimum in which this path ends, and may not be the lowest.", "eV": {"r²SCAN+rVV10": 0.61, "HSE06-D3(BJ)": 0.58, "rev-vdW-DF2": 0.52, "RPBE": 0.55}, "agreement": "The slab's 3 methods with dispersion agree on the sign, and span 0.09 eV, or 15% of r²SCAN+rVV10's value. RPBE, without dispersion, has the same sign as r²SCAN+rVV10.", "zero_point_term_to_add_eV": {"r²SCAN+rVV10": -0.03}}, {"quantity": "reaction energy to the lowest product found", "definition": "The same equation's energy, to the lowest product found, which DFT relaxed from a like state that this or another case had reached on the same face. This case's series take this value. In it Si11 is bonded to Si12, Si28 and Si16; N145 is bonded to Si12, Si27 and Si23.", "eV": {"r²SCAN+rVV10": -0.1, "HSE06-D3(BJ)": 0.04, "rev-vdW-DF2": 0.12, "RPBE": 0.1}, "agreement": "The slab's 3 methods with dispersion disagree on the sign, and span 0.22 eV. RPBE, without dispersion, has the opposite sign to r²SCAN+rVV10."}], "rate_constants": {"about": "log₁₀ of rates in s⁻¹ over one saddle at one site, by harmonic transition-state theory. Each takes its method's energies, and r²SCAN+rVV10's quantum vibrations of the atoms that the zero-point terms cover, with those under 50 cm⁻¹ raised to that. The spread is that of the methods with dispersion. It isn't the whole error, since tunnelling, other paths, anharmonic motion and the other atoms' entropy are left out. None is given where a barrier is too low for the theory, or from a molecule that the method binds by under 3kT. They haven't been checked against measurements, and aren't rates of growth or etching.", "tables": [{"of": "From the surface before the step over saddle 3.", "rates": [{"celsius": 400, "log10_per_second": {"r²SCAN+rVV10": 3.9, "HSE06-D3(BJ)": 4.1, "rev-vdW-DF2": 5.0, "RPBE": 5.0}, "spread_in_decades": 1.1}, {"celsius": 600, "log10_per_second": {"r²SCAN+rVV10": 6.0, "HSE06-D3(BJ)": 6.1, "rev-vdW-DF2": 6.9, "RPBE": 6.9}, "spread_in_decades": 0.9}, {"celsius": 800, "log10_per_second": {"r²SCAN+rVV10": 7.3, "HSE06-D3(BJ)": 7.4, "rev-vdW-DF2": 8.0, "RPBE": 8.0}, "spread_in_decades": 0.7}, {"celsius": 1000, "log10_per_second": {"r²SCAN+rVV10": 8.2, "HSE06-D3(BJ)": 8.3, "rev-vdW-DF2": 8.8, "RPBE": 8.8}, "spread_in_decades": 0.6}]}, {"of": "Backwards from intermediate 3 over saddle 3.", "rates": [{"celsius": 400, "log10_per_second": {"r²SCAN+rVV10": 6.7, "HSE06-D3(BJ)": 6.3, "rev-vdW-DF2": 8.0, "RPBE": 7.6}, "spread_in_decades": 1.7}, {"celsius": 600, "log10_per_second": {"r²SCAN+rVV10": 8.1, "HSE06-D3(BJ)": 7.9, "rev-vdW-DF2": 9.1, "RPBE": 8.8}, "spread_in_decades": 1.2}, {"celsius": 800, "log10_per_second": {"r²SCAN+rVV10": 9.0, "HSE06-D3(BJ)": 8.8, "rev-vdW-DF2": 9.9, "RPBE": 9.6}, "spread_in_decades": 1.1}, {"celsius": 1000, "log10_per_second": {"r²SCAN+rVV10": 9.6, "HSE06-D3(BJ)": 9.5, "rev-vdW-DF2": 10.4, "RPBE": 10.1}, "spread_in_decades": 0.9}]}]}, "notes": ["HSE06-D3(BJ)'s values are less sure, since the program warned of the surface before the step, saddle 1, saddle 2, saddle 3, intermediate 3, saddle 4, saddle 5 and the path's end (dispersion reference change, gap may close).", "rev-vdW-DF2's values are less sure, since the program warned of saddle 1 (unconfirmed state).", "RPBE's values are less sure, since the program warned of saddle 1 (unconfirmed state)."], "states": {"about": "All of these are r²SCAN+rVV10's, unless a key names another method. An atom's number is its place in the cell, and a bonded neighbour is any atom within about 1.3 times the sum of the covalent radii, which at a saddle can be a mere contact. Energies count from the surface before the step, with any arriving gas far away. An imaginary wavenumber is from DFT's curvature along a direction that the optimiser's model gave, so its size is a lower limit. Bader's charges are left out where their basins were doubtful, and on a slab with covalent bonds between like atoms, where their signs can mislead. Löwdin's are on another scale, and are too positive by the electrons that their orbitals miss, as their mean shows. Atoms' moments are Hirshfeld's. A slab's gap and edges are those of the whole thin slab at its k-points, surface states and underside included, so they aren't the material's own. Those points omit Γ, so they can overstate even the slab's gap, and serve only to compare states. The dipole is the whole cell's, and is positive where its positive end is on top.", "in_order": [{"state": "the surface before the step", "is": "a minimum", "energy_eV": 0.0, "bonded_neighbours_Å": {"N145": "Si11 1.64, Si12 1.65", "Si11": "N145 1.64, Si27 2.34, Si23 2.34"}, "loewdin_charges_e": {"N145": -0.89, "Si11": 0.75, "mean of all atoms": 0.04}, "moments_muB": {"cell": 1.0, "Si4": 0.15, "Si7": 0.15, "Si15": 0.14}, "gap_eV": {"r²SCAN+rVV10": 0.1, "HSE06-D3(BJ)": 0.21}, "band_edges_from_the_vacuum_eV": {"r²SCAN+rVV10": {"highest_filled": -4.91, "lowest_empty": -4.8}, "HSE06-D3(BJ)": {"highest_filled": -4.83, "lowest_empty": -4.62}}, "dipole_e_Å": -0.35}, {"state": "the path's start", "is": "a minimum", "energy_eV": 0.0}, {"state": "saddle 1", "is": "a saddle", "energy_eV": 0.81, "imaginary_wavenumber_per_cm": 178, "bonded_neighbours_Å": {"N145": "Si12 1.69, Si11 1.72, Si27 2.14", "Si11": "N145 1.72, Si27 2.41, Si23 2.43"}, "loewdin_charges_e": {"N145": -0.82, "Si11": 0.4, "mean of all atoms": 0.04}, "moments_muB": {"cell": 1.0, "Si11": 0.21, "Si12": 0.18, "Si27": 0.11}, "gap_eV": {"r²SCAN+rVV10": 0.35, "HSE06-D3(BJ)": 0.67}, "dipole_e_Å": -0.28, "other_bonds_since_the_reactants": "Si27–N145 formed"}, {"state": "intermediate 1", "is": "a minimum", "energy_eV": 0.78, "other_bonds_since_the_reactants": "Si27–N145 formed"}, {"state": "saddle 2", "is": "a saddle", "energy_eV": 0.78, "imaginary_wavenumber_per_cm": 91, "bonded_neighbours_Å": {"N145": "Si12 1.74, Si11 1.75, Si27 1.86", "Si11": "N145 1.75, Si23 2.41"}, "loewdin_charges_e": {"N145": -0.83, "Si11": 0.41, "mean of all atoms": 0.04}, "moments_muB": {"cell": 1.0, "Si12": 0.21, "Si15": 0.17}, "gap_eV": {"r²SCAN+rVV10": 0.14, "HSE06-D3(BJ)": 0.3}, "dipole_e_Å": -0.27, "other_bonds_since_the_reactants": "Si27–N145 formed"}, {"state": "intermediate 2", "is": "a minimum", "energy_eV": 0.73, "other_bonds_since_the_reactants": "Si27–N145 formed"}, {"state": "saddle 3", "is": "a saddle", "energy_eV": 1.24, "imaginary_wavenumber_per_cm": 182, "bonded_neighbours_Å": {"N145": "Si11 1.66, Si27 1.70", "Si11": "N145 1.66, Si12 2.40, Si23 2.46"}, "loewdin_charges_e": {"N145": -0.83, "Si11": 0.52, "mean of all atoms": 0.04}, "moments_muB": {"cell": 1.0, "Si11": 0.29, "Si12": 0.29}, "gap_eV": {"r²SCAN+rVV10": 0.32, "HSE06-D3(BJ)": 0.65}, "dipole_e_Å": -0.29, "other_bonds_since_the_reactants": "Si27–N145 formed, and Si11–Si27 and Si12–N145 parted"}, {"state": "intermediate 3", "is": "a minimum", "energy_eV": 0.39, "bonded_neighbours_Å": {"N145": "Si11 1.63, Si27 1.68", "Si11": "N145 1.63, Si23 2.32, Si12 2.33"}, "loewdin_charges_e": {"N145": -0.9, "Si11": 0.75, "mean of all atoms": 0.04}, "moments_muB": {"cell": 1.0, "Si12": 0.5}, "gap_eV": {"r²SCAN+rVV10": 0.42, "HSE06-D3(BJ)": 0.78}, "dipole_e_Å": -0.34, "other_bonds_since_the_reactants": "Si11–Si12 and Si27–N145 formed, and Si12–N145 parted"}, {"state": "saddle 4", "is": "a saddle", "energy_eV": 0.51, "imaginary_wavenumber_per_cm": 148, "bonded_neighbours_Å": {"N145": "Si11 1.63, Si27 1.68", "Si11": "N145 1.63, Si12 2.31, Si23 2.36"}, "loewdin_charges_e": {"N145": -0.9, "Si11": 0.74, "mean of all atoms": 0.04}, "moments_muB": {"cell": 1.0, "Si8": 0.33, "Si12": 0.16}, "gap_eV": {"r²SCAN+rVV10": 0.29, "HSE06-D3(BJ)": 0.47}, "dipole_e_Å": -0.36, "other_bonds_since_the_reactants": "Si11–Si12 and Si27–N145 formed, and Si12–N145 parted"}, {"state": "intermediate 4", "is": "a minimum", "energy_eV": 0.49, "other_bonds_since_the_reactants": "Si11–Si12 and Si27–N145 formed, and Si12–N145 parted"}, {"state": "saddle 5", "is": "a saddle", "energy_eV": 0.78, "imaginary_wavenumber_per_cm": 163, "bonded_neighbours_Å": {"N145": "Si11 1.67, Si27 1.73, Si23 2.26", "Si11": "N145 1.67, Si12 2.30, Si23 2.36, Si24 2.87"}, "loewdin_charges_e": {"N145": -0.89, "Si11": 0.66, "mean of all atoms": 0.04}, "moments_muB": {"cell": 1.0, "Si8": 0.49}, "gap_eV": {"r²SCAN+rVV10": 0.38, "HSE06-D3(BJ)": 0.73}, "dipole_e_Å": -0.29, "other_bonds_since_the_reactants": "Si11–Si12, Si11–Si24, Si23–N145 and Si27–N145 formed, and Si11–Si27 and Si12–N145 parted"}, {"state": "the path's end", "is": "a minimum", "energy_eV": 0.61, "bonded_neighbours_Å": {"N145": "Si11 1.74, Si27 1.80, Si23 1.84", "Si11": "N145 1.74, Si12 2.29, Si23 2.53, Si24 2.63"}, "loewdin_charges_e": {"N145": -0.88, "Si11": 0.56, "mean of all atoms": 0.04}, "moments_muB": {"cell": 1.0, "Si8": 0.45, "Si11": 0.14}, "gap_eV": {"r²SCAN+rVV10": 0.33, "HSE06-D3(BJ)": 0.65}, "dipole_e_Å": -0.27, "other_bonds_since_the_reactants": "Si11–Si12, Si11–Si24, Si23–N145 and Si27–N145 formed, and Si11–Si27 and Si12–N145 parted"}]}, "structures": {"about": "Positions in Å of the reacting groups and the atoms that hold them, with the vacuum along +z. The slab is periodic in its plane, so two bonded atoms may be printed a cell apart. The minima and saddles are r²SCAN+rVV10's.", "the path's start": "Si11 8.40 7.80 14.71; Si12 11.19 7.80 14.66; Si23 7.81 5.79 13.68; Si24 11.68 5.72 13.71; Si27 7.81 9.82 13.68; N145 9.80 7.80 15.55", "saddle 1": "Si11 7.79 7.62 15.15; Si12 10.96 7.93 14.51; Si23 7.82 5.71 13.65; Si24 11.56 5.77 13.75; Si27 8.05 9.60 13.82; N145 9.35 8.27 14.87", "saddle 2": "Si11 7.61 7.54 15.09; Si12 10.79 7.97 14.42; Si23 7.81 5.66 13.61; Si24 11.49 5.81 13.75; Si27 8.17 9.68 13.76; N145 9.10 8.33 14.65", "saddle 3": "Si11 8.71 7.21 15.46; Si12 10.95 7.80 14.80; Si23 7.88 5.69 13.71; Si24 11.59 5.81 13.69; Si27 8.01 9.83 13.62; N145 8.66 8.68 14.69", "saddle 4": "Si11 9.00 7.54 14.78; Si12 11.28 7.73 15.07; Si23 7.92 5.74 13.69; Si24 11.67 5.84 13.71; Si27 7.83 9.88 13.69; N145 7.88 8.73 14.91", "saddle 5": "Si11 9.42 7.31 14.88; Si12 11.64 7.80 15.27; Si23 7.94 5.93 13.68; Si24 11.66 5.94 13.71; Si27 7.85 9.64 13.62; N145 8.03 8.08 14.36", "the path's end": "Si11 9.68 7.20 15.01; Si12 11.85 7.89 15.27; Si23 7.89 6.13 13.57; Si24 11.62 5.98 13.73; Si27 7.92 9.45 13.64; N145 8.21 7.79 14.29"}, "notes_on_the_results": {"doubts": ["In at least one state a bare dimer is flat, with opposed spins, where the clean face's are buckled. ", "The program warned of the lowest product in HSE06-D3(BJ) (dispersion reference change).", "The program warned of the electronic state or energy of saddle 1 (unconfirmed state).", "The program warned of the electronic state or energy of intermediate 1 (unconfirmed state)."]}, "run_times": ["relaxations with the learned potential PET-MAD and D3(BJ), 5 runs (145 atoms): 99 to 486 s each on 8 vCPUs (AMD EPYC).", "r²SCAN+rVV10 relaxation in our DFT code, with the learned potential PET-MAD choosing the steps, 7 runs (145 atoms): 230 to 1,567 s each on 16 vCPUs (AMD EPYC, Intel Xeon).", "r²SCAN+rVV10 single point in our DFT code, with a search for lower electronic states, 18 runs (145 atoms): 164 to 1,041 s each on 16 vCPUs (AMD EPYC, Intel Xeon).", "search for the step's paths with the learned potential PET-MAD and D3(BJ) (145 atoms): 6,580 s on 16 vCPUs (AMD EPYC).", "r²SCAN+rVV10 search for saddles and their ends in our DFT code, with the learned potential PET-MAD choosing the steps (145 atoms): 29,133 s on 16 vCPUs (Intel Xeon).", "rev-vdW-DF2 single point in our DFT code, with a search for lower electronic states, 3 runs (145 atoms): 245 to 1,747 s each on 16 vCPUs (Intel Xeon).", "RPBE single point in our DFT code, with a search for lower electronic states, 3 runs (145 atoms): 76 to 286 s each on 16 vCPUs (AMD EPYC).", "HSE06-D3(BJ) single point in our DFT code, with a search for lower electronic states (145 atoms): 26 s on one H100.", "HSE06-D3(BJ) single point in our DFT code, with a search for lower electronic states, 2 runs (145 atoms): 1,255 to 1,403 s each on 16 vCPUs (Intel Xeon).", "rev-vdW-DF2 single points on 6 structures in our DFT code, with a search for lower electronic states (145 atoms): 1,189 s on 16 vCPUs (AMD EPYC).", "RPBE single points on 6 structures in our DFT code, with a search for lower electronic states (145 atoms): 838 s on 16 vCPUs (AMD EPYC).", "HSE06-D3(BJ) single points on 6 structures in our DFT code, with a search for lower electronic states (145 atoms): 4,567 s on 16 vCPUs (Intel Xeon).", "r²SCAN+rVV10 force constants by finite differences in our DFT code, 8 runs (145 atoms): 916 to 2,356 s each on 16 vCPUs (AMD EPYC, Intel Xeon)."]}